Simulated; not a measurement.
{"formula": "Cs3LaAc2Te6", "space_group": "C2/m", "property": "effective masses", "method": {"name": "r²SCAN+rVV10 without spin–orbit coupling or phonons, as the bare bands' conductivity masses, averaged over each edge's carriers at 300 K", "program": "The DFT code and BoltzTraP2 26.3.1", "known_error": "In our tests against HSE06 with spin–orbit coupling, r²SCAN's mean masses were 8% off for the electrons of 12 semiconductors and 13% off for the holes of nine, which were mostly too light."}, "notes": ["A carrier's mass is the harmonic mean over directions.", "The distance to the next band is the least at one k-point, among the states within 0.1 eV of the edge.", "Spin–orbit coupling on its heavy atoms can change the masses markedly.", "Coordinates of k are in the reciprocal axes of the conventional cell.", "The remaining notes are on the crystal's structure and ground state.", "The gap in r²SCAN+rVV10 is typically 20 to 30% too narrow, by our tests.", "With spin–orbit coupling a gap in r²SCAN+rVV10 is usually too narrow, so it needn't be nearer the real one than the gap without."], "values": {"electron_mass_mₑ": 0.52, "electron_masses_by_direction_mₑ": {"at 2° from the normal to the ab plane": 0.62, "across that direction": 0.48}, "electron_density_of_states_mass_mₑ": 1.3, "effective_density_of_conduction_states_at_300_K_per_cm3": 3.6e+19, "conduction_bottom_at": "zone-boundary point k = (0, 1, 0)", "distance_to_the_next_conduction_band_eV": 0.23, "hole_mass_mₑ": 0.93, "hole_masses_by_direction_mₑ": {"along b": 0.7, "along a": 0.7, "normal to the ab plane": 2.8}, "hole_density_of_states_mass_mₑ": 1.6, "effective_density_of_valence_states_at_300_K_per_cm3": 5.2e+19, "valence_top_at": "Γ", "distance_to_the_next_valence_band_eV": 0.0}, "structure": {"cell": {"a": 8.352, "b": 14.466, "c": 9.3, "beta": 107.42}, "sites": [["Cs", "2a", 0, 0, 0], ["Cs", "4g", 0, 0.3314, 0], ["La", "2d", 0, 0.5, 0.5], ["Ac", "4h", 0, 0.1664, 0.5], ["Te", "4i", 0.2418, 0, 0.7034], ["Te", "8j", 0.2305, 0.3369, 0.7025]], "relaxed_in": "r²SCAN+rVV10", "starting_structure": "a calculated one from the Alexandria database"}, "ground_state": {"method": "r²SCAN+rVV10", "program": "dft", "energy_above_hull_meV_per_atom": 1, "magnetic_order": "none"}, "notes_on_the_results": {"notes": ["Two bands meet at the valence top, to within 5 meV."]}, "run_times": {"this_property": ["r²SCAN+rVV10 single point with band energies, 6 runs (12 atoms, 3×3×3 k-mesh): from 23 s (bands at 33 k-points) to 90 s (bands at 258 k-points) on 16 vCPUs, summing to 4.5 min.", "BoltzTraP2, band interpolation and Boltzmann transport (12 atoms, 9 bands, 746 irreducible k-points): 20 s on 4 vCPUs (AMD EPYC).", "Together these used 74 vCPU-minutes."]}}